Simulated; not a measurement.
{"title": "In in place of Si, by its depth in H-covered Si(001)-2×1", "sort": "surface segregation", "process": "epitaxy on Si from the vapour, or its doping, pretreatment or contamination", "equation": "In (deep) + Si (shallow) → In (shallow) + Si (deep)", "surface": "H-covered Si(001)-2×1: rows of dimers, eight to a cell. Each dangling bond bears H.", "series": [{"series": "surface segregation, as the dopant changes (crystal: Si; face: (001)-2×1; cover: H)", "what_changes": "the dopant", "here": "In"}, {"series": "surface segregation, as the cover changes (dopant: In; crystal: Si; face: (001)-2×1)", "what_changes": "the cover", "here": "H"}, {"series": "surface segregation, as the crystal changes (dopant: In; face: (001)-2×1; cover: H)", "what_changes": "the crystal", "here": "Si"}, {"series": "surface segregation, as the face changes (dopant: In; crystal: Si; cover: H)", "what_changes": "the face", "here": "(001)-2×1"}, {"series": "surface segregation, as the strain changes (dopant: In; crystal: Si; face: (001)-2×1; cover: H)", "what_changes": "the strain", "here": "none"}], "method": {"slab": "The slab has 14 atomic layers, and was built at the bulk's r²SCAN+rVV10 lattice constants. Its lowest two layers are held, as is the underside's ending of H. The top's reconstruction and cover were chosen, and weren't tested against others. The dopant was relaxed from the lattice's sites. No other form, such as an interstitial, was searched for. For this record DFT relaxed all but the 64 held atoms of the slab's 272 (InSi₂₂₃H₄₈), in a periodic cell of 15.37 by 15.37 Å at 90° (2.36 nm²) that is 32.5 Å high. Any DFT that went into making the slab beforehand, as for its lattice constants, was done in our DFT code, another plane-wave PAW code.", "dft": "Plane-wave PAW DFT in VASP 6.6.1, with a cutoff of 500 eV, the single k-point (0.25, 0.25), Gaussian smearing of 0.02 eV and a dipole correction. Each gas is one molecule in a box, at the same cutoff. The PAW datasets are VASP's H_GW, In_d and Si, whose projectors are applied in real space on slabs. Structures were converged on r²SCAN+rVV10's own forces, to 0.03 eV/Å unless a doubt says otherwise, by our optimiser, in which a learned potential only chooses the next point. Each energy is then a single point from a fresh start, with its total moment held at a whole number. Where a closed shell on a slab had orbitals that polarise easily, or a narrow gap, a start with opposed moments was tried too, and a triplet if that won, if the gap was narrow or, in r²SCAN+rVV10, if one atom had filled and empty levels close together. A molecule with a small gap was tried at other total moments. Other methods began from r²SCAN+rVV10's moments, and on a slab kept an open shell's total. The lowest state is given, and that search can miss a lower one. The values in HSE06-D3(BJ), rev-vdW-DF2 and RPBE are such single points on r²SCAN+rVV10's structures, and not those methods' own minima or saddles. RPBE has no dispersion term, so can put a state that dispersion binds, as it does a large adsorbed molecule, far too high. Short launches in RPBE start each run, seed its spins, and print the charges of r²SCAN+rVV10's orbitals, which they then hold still. Their energies and forces, of which VASP can warn, aren't used.", "search": "Each slab was relaxed by DFT from the built lattice, with no search for rebuilt forms, so a lower form may exist."}, "known_errors": ["This sort of step missed our check against measurements. Against 6 measured segregation enthalpies on Si(001) and Ge(001), r²SCAN+rVV10 was off by 0.29 eV on average (53% of their mean size), and too low in 4. On the same structures the error was 0.30 eV (53%) in HSE06-D3(BJ), 0.26 eV (47%) in rev-vdW-DF2, 0.28 eV (51%) in RPBE. Of 9 differences over 0.3 eV between those cases, r²SCAN+rVV10 had the right sign in 8, and was off by 0.39 eV (72%) on average. The references are all one laboratory's, from growth that may not have reached equilibrium, and no compound was checked. These checks, and any counts of repeated searches, are from calculations in our DFT code, another code. On our DFT code's structures for 81 cases, VASP's barriers and energies differed from that code's by a mean 0.016 eV in r²SCAN+rVV10 (1.4% of their mean size), by 0.009 eV or less in HSE06-D3(BJ) and RPBE (under 1%), and by 0.031 eV in rev-vdW-DF2 (3%). In the 38 quickest of 64 cases that were repeated whole, r²SCAN+rVV10's values differed by a median 0.013 eV (1%). But three of those searches ended with another path or site, and had values up to fourfold, or 1.5 eV, apart.", "In our DFT code, a finer k-mesh moved barriers and reaction energies by under 0.01 eV on average (under 1%), and by 0.17 eV at most.", "Segregation energies can depend more on the k-mesh than that average, where the dopant gives a carrier. A dopant can also give its carrier to the surface's own states, and its energy then needn't have levelled off by the deep reference's layer. Those tests were in our DFT code.", "Energies are electronic ones, extrapolated to no smearing, with no zero-point, thermal or entropy terms and no spin–orbit coupling. They hold for this slab and coverage, and the slab's size wasn't varied for this case."], "values": [{"quantity": "segregation energy to the top atomic layer", "definition": "The neutral slab's energy with the In atom there, less that with it in the ninth atomic layer, so it's negative where the shallower site is favoured. There is one In atom to 236 Å² of the face, so neither state is the dilute bulk's. In a covered site the In atom starts bonded to that site's H.", "eV": {"r²SCAN+rVV10": -0.28, "HSE06-D3(BJ)": -0.24, "rev-vdW-DF2": -0.35, "RPBE": -0.43}, "agreement": "The slab's 3 methods with dispersion agree on the sign, and span 0.11 eV, or 39% of r²SCAN+rVV10's value. RPBE, without dispersion, has the same sign as r²SCAN+rVV10."}, {"quantity": "segregation energy to the second atomic layer", "definition": "As for the value before, at this site.", "eV": {"r²SCAN+rVV10": -0.2, "HSE06-D3(BJ)": -0.2, "rev-vdW-DF2": -0.22, "RPBE": -0.27}, "agreement": "The slab's 3 methods with dispersion agree on the sign, and span 0.02 eV, or 10% of r²SCAN+rVV10's value. RPBE, without dispersion, has the same sign as r²SCAN+rVV10."}, {"quantity": "segregation energy to the third atomic layer (between the dimer rows)", "definition": "As for the value before, at this site.", "eV": {"r²SCAN+rVV10": -0.4, "HSE06-D3(BJ)": -0.36, "rev-vdW-DF2": -0.39, "RPBE": -0.45}, "agreement": "The slab's 3 methods with dispersion agree on the sign, and span 0.04 eV, or 10% of r²SCAN+rVV10's value. RPBE, without dispersion, has the same sign as r²SCAN+rVV10."}, {"quantity": "segregation energy to the third atomic layer (under a dimer row)", "definition": "As for the value before, at this site.", "eV": {"r²SCAN+rVV10": 0.17, "HSE06-D3(BJ)": 0.23, "rev-vdW-DF2": 0.15, "RPBE": 0.12}, "agreement": "The slab's 3 methods with dispersion agree on the sign, and span 0.08 eV, or 47% of r²SCAN+rVV10's value. RPBE, without dispersion, has the same sign as r²SCAN+rVV10."}, {"quantity": "segregation energy to the fourth atomic layer (between the dimer rows)", "definition": "As for the value before, at this site.", "eV": {"r²SCAN+rVV10": -0.23, "HSE06-D3(BJ)": -0.16, "rev-vdW-DF2": -0.24, "RPBE": -0.29}, "agreement": "The slab's 3 methods with dispersion agree on the sign, and span 0.08 eV, or 35% of r²SCAN+rVV10's value. RPBE, without dispersion, has the same sign as r²SCAN+rVV10."}, {"quantity": "segregation energy to the fourth atomic layer (under a dimer row)", "definition": "As for the value before, at this site.", "eV": {"r²SCAN+rVV10": 0.24, "HSE06-D3(BJ)": 0.25, "rev-vdW-DF2": 0.23, "RPBE": 0.25}, "agreement": "The slab's 3 methods with dispersion agree on the sign, and span 0.02 eV, or 8% of r²SCAN+rVV10's value. RPBE, without dispersion, has the same sign as r²SCAN+rVV10."}, {"quantity": "segregation energy to the sixth atomic layer", "definition": "As for the value before, at this site.", "eV": {"r²SCAN+rVV10": -0.03, "HSE06-D3(BJ)": -0.02, "rev-vdW-DF2": -0.03, "RPBE": -0.05}, "agreement": "The slab's 3 methods with dispersion agree on the sign, and span 0.01 eV."}, {"quantity": "segregation energy to the top atomic layer, with that site's H gone to the gas as ½ H₂", "definition": "The energy of the slab with a bare In atom in its top layer and of half a H₂ molecule, less that of the wholly covered slab with the In atom in the ninth atomic layer.", "eV": {"r²SCAN+rVV10": -0.63, "HSE06-D3(BJ)": -0.74, "rev-vdW-DF2": -0.66, "RPBE": -0.78}, "agreement": "The slab's 3 methods with dispersion agree on the sign, and span 0.11 eV, or 17% of r²SCAN+rVV10's value. RPBE, without dispersion, has the same sign as r²SCAN+rVV10."}], "notes": ["HSE06-D3(BJ)'s values, and any that build on them, are less sure for the state “In in the top atomic layer”, the state “In in the second atomic layer”, the state “In in the third atomic layer (between the dimer rows)”, the state “In in the third atomic layer (under a dimer row)”, the state “In in the fourth atomic layer (between the dimer rows)”, the state “In in the fourth atomic layer (under a dimer row)”, the state “In in the sixth atomic layer” and the state “In in the ninth atomic layer”, where r²SCAN+rVV10's gap is under 0.3 eV, since exact exchange on so few k-points can open a false gap.", "HSE06-D3(BJ)'s exact exchange is on VASP's coarser grid (PRECFOCK = Fast). "], "states": {"about": "All of these are r²SCAN+rVV10's, unless a key names another method. An atom's number is its place in the cell, and a bonded neighbour is any atom within about 1.3 times the sum of the covalent radii, which at a saddle can be a mere contact. An atom's moment is that within its Voronoi cell. A slab's gap and edges are those of the whole thin slab at its k-points, surface states and underside included, so they aren't the material's own. Those points omit Γ, so they can overstate even the slab's gap, and serve only to compare states. Where a molecule has no bound empty level, its LUMO is a state of its box. The dipole is the whole cell's, and is positive where its positive end is on top. Bader's charges are left out where their basins were doubtful, and on a slab with covalent bonds between like atoms, where their signs can mislead. Hirshfeld's are on another scale, and are usually several times smaller. ", "each": [{"state": "In in the top atomic layer", "formula": "InSi₂₂₃H₄₈", "forms_relaxed_by_dft": 1, "bonded_neighbours_Å": {"In11": "H271 1.72, Si12 2.63, Si23 2.68, Si27 2.69"}, "hirshfeld_charges_e": {"In11": 0.18}, "moments_muB": {"cell": 1.0, "Si27": 0.18, "Si23": 0.17, "In11": 0.11}, "gap_eV": {"r²SCAN+rVV10": 0.22, "HSE06-D3(BJ)": 0.47}, "band_edges_from_the_vacuum_eV": {"r²SCAN+rVV10": {"highest_filled": -5.13, "lowest_empty": -4.92}, "HSE06-D3(BJ)": {"highest_filled": -5.34, "lowest_empty": -4.87}}, "dipole_e_Å": 0.01, "positions_Å": "In11 8.44 7.69 24.99; Si12 11.04 7.69 24.61; Si23 7.76 5.76 23.25; Si27 7.77 9.62 23.25; H271 7.67 7.70 26.53"}, {"state": "In in the second atomic layer", "formula": "InSi₂₂₃H₄₈", "forms_relaxed_by_dft": 1, "bonded_neighbours_Å": {"In23": "Si11 2.55, Si7 2.55, Si38 2.58, Si39 2.79"}, "hirshfeld_charges_e": {"In23": 0.12}, "moments_muB": {"cell": 1.0, "Si39": 0.29, "In23": 0.15}, "gap_eV": {"r²SCAN+rVV10": 0.21, "HSE06-D3(BJ)": 0.51}, "band_edges_from_the_vacuum_eV": {"r²SCAN+rVV10": {"highest_filled": -5.1, "lowest_empty": -4.89}, "HSE06-D3(BJ)": {"highest_filled": -5.3, "lowest_empty": -4.8}}, "dipole_e_Å": 0.07, "positions_Å": "Si7 8.53 3.62 24.72; Si11 8.52 7.91 24.72; In23 7.64 5.77 23.66; Si38 5.70 5.77 21.97; Si39 9.68 5.76 21.76"}, {"state": "In in the third atomic layer (between the dimer rows)", "formula": "InSi₂₂₃H₄₈", "forms_relaxed_by_dft": 1, "bonded_neighbours_Å": {"In38": "Si23 2.52, Si22 2.52, Si58 2.62, Si54 2.62"}, "hirshfeld_charges_e": {"In38": 0.1}, "moments_muB": {"cell": 1.0, "Si58": 0.14, "Si54": 0.14}, "gap_eV": {"r²SCAN+rVV10": 0.18, "HSE06-D3(BJ)": 0.39}, "band_edges_from_the_vacuum_eV": {"r²SCAN+rVV10": {"highest_filled": -5.06, "lowest_empty": -4.89}, "HSE06-D3(BJ)": {"highest_filled": -5.3, "lowest_empty": -4.9}}, "dipole_e_Å": 0.08, "positions_Å": "Si22 3.57 5.77 23.46; Si23 7.96 5.76 23.47; In38 5.77 5.76 22.23; Si54 5.77 3.76 20.54; Si58 5.76 7.77 20.54"}, {"state": "In in the third atomic layer (under a dimer row)", "formula": "InSi₂₂₃H₄₈", "forms_relaxed_by_dft": 1, "bonded_neighbours_Å": {"In39": "Si55 2.51, Si24 2.56, Si23 2.56, Si59 2.60"}, "hirshfeld_charges_e": {"In39": 0.1}, "moments_muB": {"cell": 1.0, "Si59": 0.22, "In39": 0.12}, "gap_eV": {"r²SCAN+rVV10": 0.21, "HSE06-D3(BJ)": 0.45}, "band_edges_from_the_vacuum_eV": {"r²SCAN+rVV10": {"highest_filled": -5.09, "lowest_empty": -4.88}, "HSE06-D3(BJ)": {"highest_filled": -5.32, "lowest_empty": -4.87}}, "dipole_e_Å": 0.03, "positions_Å": "Si23 7.65 5.83 23.49; Si24 11.57 5.82 23.50; In39 9.62 5.75 21.85; Si55 9.61 3.76 20.32; Si59 9.61 7.87 20.34"}, {"state": "In in the fourth atomic layer (between the dimer rows)", "formula": "InSi₂₂₃H₄₈", "forms_relaxed_by_dft": 1, "bonded_neighbours_Å": {"In58": "Si75 2.53, Si74 2.53, Si38 2.58, Si42 2.59"}, "hirshfeld_charges_e": {"In58": 0.09}, "moments_muB": {"cell": 1.0, "Si42": 0.13, "Si38": 0.12}, "gap_eV": {"r²SCAN+rVV10": 0.1, "HSE06-D3(BJ)": 0.27}, "band_edges_from_the_vacuum_eV": {"HSE06-D3(BJ)": {"highest_filled": -5.18, "lowest_empty": -4.91}}, "dipole_e_Å": 0.2, "positions_Å": "Si38 5.78 5.64 22.24; Si42 5.75 9.74 22.24; In58 5.76 7.68 20.67; Si74 3.77 7.70 19.11; Si75 7.76 7.67 19.11"}, {"state": "In in the fourth atomic layer (under a dimer row)", "formula": "InSi₂₂₃H₄₈", "forms_relaxed_by_dft": 1, "bonded_neighbours_Å": {"In59": "Si76 2.51, Si39 2.52, Si75 2.52, Si43 2.52"}, "hirshfeld_charges_e": {"In59": 0.09}, "moments_muB": {"cell": 1.0, "In59": 0.12}, "gap_eV": {"r²SCAN+rVV10": 0.14, "HSE06-D3(BJ)": 0.3}, "band_edges_from_the_vacuum_eV": {"r²SCAN+rVV10": {"highest_filled": -4.97, "lowest_empty": -4.84}, "HSE06-D3(BJ)": {"highest_filled": -5.18, "lowest_empty": -4.88}}, "dipole_e_Å": 0.11, "positions_Å": "Si39 9.59 5.60 21.83; Si43 9.61 9.77 21.83; In59 9.61 7.69 20.42; Si75 7.45 7.68 19.12; Si76 11.76 7.69 19.12"}, {"state": "In in the sixth atomic layer", "formula": "InSi₂₂₃H₄₈", "forms_relaxed_by_dft": 1, "bonded_neighbours_Å": {"In87": "Si71 2.51, Si103 2.52, Si75 2.52, Si102 2.59"}, "hirshfeld_charges_e": {"In87": 0.09}, "moments_muB": {"cell": 1.0, "Si102": 0.19}, "gap_eV": {"r²SCAN+rVV10": 0.17, "HSE06-D3(BJ)": 0.38}, "band_edges_from_the_vacuum_eV": {"r²SCAN+rVV10": {"highest_filled": -4.95, "lowest_empty": -4.78}, "HSE06-D3(BJ)": {"highest_filled": -5.18, "lowest_empty": -4.8}}, "dipole_e_Å": 0.14, "positions_Å": "Si71 7.58 3.69 19.29; Si75 7.57 7.83 19.28; In87 7.67 5.75 17.86; Si102 5.59 5.78 16.34; Si103 9.72 5.76 16.39"}, {"state": "In in the ninth atomic layer", "formula": "InSi₂₂₃H₄₈", "forms_relaxed_by_dft": 1, "bonded_neighbours_Å": {"In139": "Si123 2.51, Si151 2.51, Si155 2.53, Si122 2.58"}, "hirshfeld_charges_e": {"In139": 0.09}, "moments_muB": {"cell": 1.0, "Si122": 0.17}, "gap_eV": {"r²SCAN+rVV10": 0.14, "HSE06-D3(BJ)": 0.35}, "band_edges_from_the_vacuum_eV": {"r²SCAN+rVV10": {"highest_filled": -4.89, "lowest_empty": -4.75}, "HSE06-D3(BJ)": {"highest_filled": -5.12, "lowest_empty": -4.77}}, "dipole_e_Å": 0.27, "positions_Å": "Si122 5.61 7.70 15.20; Si123 9.76 7.69 15.27; In139 7.75 7.68 13.77; Si151 7.68 5.63 12.33; Si155 7.67 9.76 12.33"}, {"state": "In in the top atomic layer, without that site's H", "formula": "InSi₂₂₃H₄₇", "forms_relaxed_by_dft": 1, "bonded_neighbours_Å": {"In11": "Si27 2.53, Si23 2.53, Si12 2.60"}, "hirshfeld_charges_e": {"In11": 0.22}, "gap_eV": {"r²SCAN+rVV10": 1.29, "HSE06-D3(BJ)": 1.7}, "band_edges_from_the_vacuum_eV": {"r²SCAN+rVV10": {"highest_filled": -4.91, "lowest_empty": -3.62}, "HSE06-D3(BJ)": {"highest_filled": -5.13, "lowest_empty": -3.43}}, "dipole_e_Å": 0.33, "positions_Å": "In11 8.56 7.69 24.47; Si12 11.15 7.69 24.59; Si23 7.72 5.62 23.28; Si27 7.72 9.76 23.28"}, {"state": "H₂ in the gas", "formula": "H₂", "bonded_neighbours_Å": {"H1": "H2 0.74"}, "hirshfeld_charges_e": {"H1": 0.0}, "homo_lumo_gap_eV": {"r²SCAN+rVV10": 10.86, "HSE06-D3(BJ)": 11.46}}]}, "run_times": ["r²SCAN+rVV10 relaxation in VASP, with the learned potential PET-MAD choosing the steps, 9 runs (271 to 272 atoms): 2,919 to 20,071 s each on 32 vCPUs (AMD EPYC, Intel Xeon).", "r²SCAN+rVV10 single point in VASP, after a rough start in RPBE, 9 runs (271 to 272 atoms): 2,060 to 5,460 s each on 32 vCPUs (AMD EPYC, Intel Xeon).", "r²SCAN+rVV10 relaxation of a molecule in VASP, with the learned potential PET-MAD choosing the steps (2 atoms): 67 s on 8 vCPUs (AMD EPYC).", "r²SCAN+rVV10 single point of a molecule in VASP, after a rough start in RPBE (2 atoms): 107 s on 8 vCPUs (Intel Xeon).", "rev-vdW-DF2 single point in VASP, after a rough start in RPBE, 9 runs (271 to 272 atoms): 768 to 2,532 s each on 32 vCPUs (AMD EPYC, Intel Xeon).", "RPBE single point in VASP, after a rough start in RPBE, 9 runs (271 to 272 atoms): 701 to 2,058 s each on 32 vCPUs (AMD EPYC, Intel Xeon).", "HSE06-D3(BJ) single point in VASP, after a rough start in RPBE, 9 runs (271 to 272 atoms): 8,756 to 17,895 s each on 32 vCPUs (AMD EPYC, Intel Xeon).", "rev-vdW-DF2 single point of a molecule in VASP, after a rough start in RPBE (2 atoms): 34 s on 8 vCPUs (AMD EPYC).", "RPBE single point of a molecule in VASP, after a rough start in RPBE (2 atoms): 19 s on 8 vCPUs (AMD EPYC).", "HSE06-D3(BJ) single point of a molecule in VASP, after a rough start in RPBE (2 atoms): 26 s on 8 vCPUs (AMD EPYC)."]}